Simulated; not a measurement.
{"material": "bilayer La₂PBr₂", "family": "bilayers of layered halides, oxides and other crystals", "design": {"layer": "La2PBr2"}, "joint": "bilayer La₂PBr₂", "method": "Two layers in vacuum, at 0 K, with their atoms and lattice relaxed in r²SCAN+rVV10 (PAW, 500 eV, and 700 eV for the lattice). They are also pressed up to 1.2 Å closer and relaxed again, and the lower minimum is kept. Stiffnesses are those between the layers' centres of mass, with each plane of atoms free to move as a whole, and that for shear is the mean of two directions. The parted layers keep the joint's lattice. Where a crystal has two unlike gaps that alternate, only one is calculated. Band gaps are found on a k-mesh, where any spin–orbit shift is r²SCAN's, and any shift to HSE06 is interpolated from a mesh that may be coarser. Energies and forces have no spin–orbit coupling or dipole correction. No other stacking, magnetic order or charge-density wave is sought.", "check_against_measurements": {"summary": "The gap was compared with those of 43 bulk crystals (Crystallography Open Database), 36 of them with halogens outermost. On the 40 that gave a value it was 0.02 Å too wide on average, and 0.11 Å off in a change between two of them, against 1.0 Å for predicting none. Only three had gaps under 2 Å, which came out about 0.16 Å too narrow, and without them the error is 0.09 Å against 0.46. All but one had at most 8 atoms in a layer's cell, as only half of the list does. The comparison leaves out hydroxides, which are unchecked, and five layers with pnictogens outermost that had been compared earlier, one of which was 1.1 Å wider than its bulk crystal. The stiffnesses were compared with 13 crystals' each, nearly all from a bulk crystal's elastic constants or vibrations, which needn't be a bilayer's. A change in the shear stiffness was off by a factor of 2.3, against 2.7 for predicting none, and one in the normal stiffness by a factor of 2.6, which is no better than predicting none. Without that same pnictogen the factors are 1.5 and 1.9. The work of separation is unchecked.", "properties": {"gap between the layers": {"bar": "met", "least_change_taken_as_resolved": "0.35 Å"}}, "failed": {"normal stiffness": "an error in a change of 0.96 in the logarithm, against a bar of 0.25 and 0.88 for predicting no change"}}, "caution": "Some of these results are doubtful; see the notes after them.", "start": "The layers began as they lie in a library's structure of the crystal, in space group 164, which a learned potential had relaxed. Their gap began at 3.47 Å. Once relaxed, they were pressed 1.2 Å closer and relaxed again, which led to the same energy, within 0.002 J/m².", "spins": "The calculation has no spin polarisation, since parallel spins didn't lower the energy of one layer, as it began, by over 5 meV a cell.", "k_mesh": [15, 15], "values": {"normal_stiffness_GPa_per_nm": 33.4, "breathing_mode_per_cm": 19.4, "breathing_mode_share_of_rigid_motion": 0.99, "shear_stiffness_GPa_per_nm": 10.1, "shear_modes_per_cm": [10.7, 10.7], "gap_between_outermost_nuclei_angstrom": 3.049, "nearest_atoms": "Br–Br", "nearest_distance_angstrom": 3.91, "work_of_separation_J_per_m2": 0.204, "rigid_pull_angstrom_and_J_per_m2": [[-0.359, 0.0354], [-0.179, 0.0074], [0.001, 0.0], [0.181, 0.0053], [0.361, 0.0178], [0.541, 0.0336], [0.721, 0.0505], [0.901, 0.0669], [1.081, 0.0821]], "one_layer_as_it_lies_in_the_joint": {"method": "r²SCAN+rVV10 without spin–orbit coupling", "band_gap_eV": 0}, "bilayer": {"method": "r²SCAN+rVV10 without spin–orbit coupling", "band_gap_eV": 0}}, "structure_before_relaxing": {"lattice_angstrom": [[4.2953, 0.0, 0.0], [-2.1476, 3.7198, 0.0], [0.0, 0.0, 32.4]], "symbols": ["La", "Br", "P", "La", "Br", "La", "Br", "P", "La", "Br"], "positions_angstrom": [[0.0, 2.48, 9.371], [2.148, 1.24, 7.509], [0.0, 0.0, 10.988], [2.148, 1.24, 12.605], [0.0, 2.48, 14.467], [0.0, 2.48, 19.795], [2.148, 1.24, 17.933], [0.0, 0.0, 21.412], [2.148, 1.24, 23.029], [0.0, 2.48, 24.891]], "layer": [0, 0, 0, 0, 0, 1, 1, 1, 1, 1]}, "structure": {"lattice_angstrom": [[4.2471, 0.0, 0.0], [-2.1236, 3.6781, 0.0], [0.0, 0.0, 32.4]], "symbols": ["La", "Br", "P", "La", "Br", "La", "Br", "P", "La", "Br"], "positions_angstrom": [[0.0, 2.452, 9.526], [2.124, 1.226, 7.653], [0.0, 0.0, 11.167], [2.124, 1.226, 12.808], [0.0, 2.452, 14.675], [0.0, 2.452, 19.591], [2.124, 1.226, 17.724], [0.0, 0.0, 21.232], [2.124, 1.226, 22.873], [0.0, 2.452, 24.746]], "layer": [0, 0, 0, 0, 0, 1, 1, 1, 1, 1]}, "notes_on_the_results": {"warnings": ["The lack of a band gap may be false. Many crystals with a partly filled d shell owe theirs to opposed spins, ordered orbitals or a distortion, and none of those was sought."]}, "run_times": ["r²SCAN+rVV10 single points (5 atoms): 13 s on 4 vCPUs (AMD EPYC).", "r²SCAN+rVV10 single points (5 atoms): 10 s on 16 vCPUs (AMD EPYC).", "r²SCAN+rVV10 relaxation of the lattice in the DFT code, 2 runs (10 atoms): 75 to 83 s each on 16 vCPUs (AMD EPYC).", "r²SCAN+rVV10 relaxation (10 atoms): 17 s on 16 vCPUs (AMD EPYC).", "r²SCAN+rVV10 relaxation, 2 runs (5 atoms): 43 to 44 s each on 4 vCPUs (AMD EPYC).", "r²SCAN+rVV10 single points, 6 runs (10 atoms): 179 to 468 s each on 16 vCPUs (AMD EPYC).", "r²SCAN+rVV10 band edges, 2 runs (5 to 10 atoms): 5 to 15 s each on 16 vCPUs (AMD EPYC)."]}